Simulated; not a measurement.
{"formula": "Ti4MoC4", "space_group": "I4/m", "property": "surface energy and work function", "of": {"face": "(0 0 1)", "termination": "Ti4MoC4, with Ti4MoC4 at 2.17 Å beneath it as cut"}, "method": {"name": "r²SCAN on a slab", "program": "dft", "known_error": "In our r²SCAN tests, work functions were 0.2 eV too low on average and up to 0.7 (37 faces of 16 crystals), and five elements' mean surface energies within 21% of measurement; compounds' are untested."}, "notes": ["The surface stress is rough: in our test on one face of a metal, it went from 0.8 to 1.9 N/m with the mesh and the thickness.", "The cut breaks 25.9 Ti–Ti (3.01 to 3.02 Å), 17.3 Ti–C (2.17 Å) and 17.3 Ti–Mo (3.12 Å) bonds per nm², for the two new faces together.", "The slab is bare and stoichiometric. A learned potential (PET-OMat) chose its cut and starting positions, from which r²SCAN relaxed it. A reconstruction may have been missed, and no other thickness was tried."], "structure": {"cell": {"a": 6.803, "c": 4.342}, "sites": [["Ti", "8h", 0.189, 0.3909, 0], ["Mo", "2a", 0, 0, 0], ["C", "8h", 0.0979, 0.7023, 0]], "relaxed_in": "r²SCAN", "starting_structure": "a calculated one from the Alexandria database", "slab": {"atoms": 45, "thickness_A": 10.9, "surface_cell": {"a": 6.8, "b": 6.8, "gamma": 90.0}}}, "values": {"surface_energy_J_per_m2": 1.79, "work_function_eV": 3.99, "tensile_surface_stress_averaged_over_directions_N_per_m": 3.2, "outer_atoms_move_out_from_slab_middle_A": {"Mo": -0.18, "C": 0.06, "Ti": -0.09}}, "ground_state": {"method": "r²SCAN", "program": "dft", "energy_above_hull_meV_per_atom": 66, "magnetic_order": "none"}, "run_times": {"this_property": ["The learned potential PET-OMat, first guess at the structure, which DFT may not use (9 atoms): 11 s on 4 vCPUs (AMD EPYC).", "The learned potential PET-OMat, screening and relaxations of candidate slabs, 3 runs (at most 112 atoms): from 38 s (1 face) to 2.8 min (14 faces) on 16 vCPUs (AMD EPYC), summing to 4.5 min.", "r²SCAN relaxation in a fixed cell (45 atoms, 36 k-points, cell with vacuum, 7 steps): 63 s on 4 vCPUs (Intel Xeon 6975P-C).", "r²SCAN relaxation in a fixed cell, 3 runs (cell with vacuum): from 31 s (27 atoms, 49 k-points, 5 steps) to 94 s (54 atoms, 35 k-points, 6 steps) on 16 vCPUs (AMD EPYC), summing to 2.8 min.", "r²SCAN single point, 2 runs: 41 s (9 atoms, 1,920 k-points) and 55 s (45 atoms, 64 k-points, cell with vacuum) on 4 vCPUs.", "r²SCAN single point, 6 runs: from 24 s (9 atoms, 2,178 k-points) to 79 s (54 atoms, 77 k-points, cell with vacuum) on 16 vCPUs (AMD EPYC), summing to 4.5 min.", "Together these used 3.3 vCPU-hours.", "These runs were for 4 cuts of its faces together."]}}